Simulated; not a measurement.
{"material": "amorphous Ga₀.₆Al₀.₄O₁.₅ on monolayer MoS₂", "family": "amorphous insulators on monolayer channels", "design": {"channel": "MoS2", "host": "Ga", "guest": "Al", "share": 0.4, "nitrogen": 0}, "what": "one periodic stack of amorphous Ga₀.₆Al₀.₄O₁.₅ and monolayer MoS₂, with two interfaces", "formula": "Al22Ga32Mo12H8O85S24", "method": "A stack is periodic, with one perfect trigonal prismatic sheet of 12 formula units between the two faces of a film of the insulator. The film was melted and quenched alone by the learned potential PET-MAD, with every mass set to 25 u, and four hydrogens on each face, which extra anions balance (two H₂O in an oxide). Restraints kept it within 21 Å, the anions apart, and each hydrogen on an anion near its face. That potential, with D3's dispersion, laid the sheet on the film and set the stack's height. Then r²SCAN+rVV10 relaxed its atoms for up to about eight steps at Γ, and r²SCAN at one other k-point lined up the sheet and the film's middle by the potentials at their atoms. The insulator's edges are medians over 6 cells of the glass alone, which PET-MAD quenched and r²SCAN relaxed. They are from PBE0 with 1/ε∞ of exact exchange, in one snapshot of PET-MAD's zero-point and 300 K vibrations. The sheet is cut from the 2H crystal, as r²SCAN+rVV10 relaxes that. Its edges are the free sheet's in HSE06, each moved as spin–orbit coupling moves r²SCAN's. The code is our DFT code, but for the crystal, the spin–orbit shifts and the glass's ε∞, which are VASP's.", "check_against_measurements": {"summary": "This method failed its check, against 20 barriers for holes by photoemission on MoS₂ and WS₂ of one or more layers. A change of insulator was 1.31 eV off (root mean square), where 0.5 was allowed and predicting no change gives 1.28. The values were 1.0 eV off, and the worst, one each of TiO₂ and ZnO, 2.5 eV. Three changes of channel on silica were 0.95 eV off, against 0.57. Six conduction edges by internal photoemission were from 0.4 eV too low to 1.4 eV too high. These figures are from before hydrogen was tethered to the anions in the melt. The channel's gap, which the barrier for electrons subtracts, is unchecked, as are the density, the permittivity and the bonds.", "properties": {}}, "caveats": ["The barriers rest on the dipoles of the film's faces, which the potential and the assumed amount of hydrogen set, and the standard errors leave that out. The potential feels no long-range field, and nothing keeps a film unpolarised. So a stack's barriers are for the film's middle, between faces whose own can differ by 2 eV. An insulator that is grown on a sheet may meet it quite differently, and its screening of the sheet's gap isn't included.", "A stack has a gap if r²SCAN gives it over 0.3 eV at its one k-point. The others are averaged in, and the mean is unsound if they are the majority.", "By our own rule, a cell is partly crystallised if its cations' strongest Bragg peak is over half a perfect crystal's. Glassy ones have 0.15 to 0.4 of it, and some lie between.", "The hybrid's gaps of these glasses can miss those of real films by about 2 eV either way. Silica's is 9.9 eV against a measured 8.9 (Afanas'ev and Stesmans, 2000).", "The quick quench leaves defects in some films, such as molecules of water, or silicon with under four anions."], "this_stack": {"electron_barrier_ev": 0.999, "hole_barrier_ev": 2.297, "r2scan_gap_at_one_k_point_ev": 2.09}, "mean_of_all_stacks": {"electron_barrier_ev": 0.703, "hole_barrier_ev": 2.592, "percent_with_a_gap": 100.0}, "partly_crystallised": false, "strongest_bragg_peak_of_the_cations": 0.228, "closest_pair_across_without_hydrogen": {"atoms": "S–O", "angstrom": 2.68}, "hydrogens_on_no_anion": 0, "oxygens_with_two_or_more_hydrogens": 0, "quench_ps": 15.0, "structure_from_learned_potential": {"lattice_angstrom": [[11.0, 0.0, 0.0], [-5.5, 9.526, 0.0], [0.0, 0.0, 26.797]], "sites_fractional": [["Mo", 0.1623, 0.663, 0.0641], ["S", 0.8288, 0.3304, 0.0066], ["S", 0.8289, 0.3288, 0.1226], ["Mo", 0.3285, 0.9948, 0.0639], ["S", 0.9953, 0.6618, 0.0064], ["S", 0.9973, 0.6645, 0.1225], ["Mo", 0.1624, 0.1621, 0.0639], ["S", 0.8284, 0.8284, 0.0062], ["S", 0.8301, 0.8303, 0.1223], ["Mo", 0.3287, 0.4955, 0.0642], ["S", 0.9956, 0.163, 0.006], ["S", 0.9964, 0.1631, 0.1218], ["Mo", 0.4939, 0.8276, 0.0637], ["S", 0.1622, 0.4961, 0.0062], ["S", 0.162, 0.4964, 0.1222], ["Mo", 0.4961, 0.3296, 0.0648], ["S", 0.1621, 0.9954, 0.0057], ["S", 0.1615, 0.9951, 0.1214], ["Mo", 0.6627, 0.6629, 0.0648], ["S", 0.3297, 0.3293, 0.0065], ["S", 0.3281, 0.329, 0.1224], ["Mo", 0.8285, 0.9953, 0.0639], ["S", 0.496, 0.6614, 0.0062], ["S", 0.4948, 0.6628, 0.1222], ["Mo", 0.662, 0.1628, 0.0643], ["S", 0.3283, 0.8282, 0.0057], ["S", 0.3286, 0.8289, 0.122], ["Mo", 0.8304, 0.4968, 0.0652], ["S", 0.4961, 0.1636, 0.0064], ["S", 0.4948, 0.1618, 0.1225], ["Mo", 0.9955, 0.8286, 0.0639], ["S", 0.6649, 0.4973, 0.0079], ["S", 0.6628, 0.4968, 0.123], ["Mo", 0.9953, 0.3296, 0.0642], ["S", 0.6615, 0.9957, 0.0061], ["S", 0.6594, 0.9939, 0.1212], ["Al", 0.2267, 0.4548, 0.6334], ["Al", 0.7445, 0.1656, 0.5713], ["O", 0.0761, 0.1074, 0.3169], ["O", 0.6272, 0.853, 0.2819], ["Ga", 0.0949, 0.9682, 0.2816], ["Ga", 0.9275, 0.6501, 0.6308], ["Ga", 0.5819, 0.0001, 0.6577], ["O", 0.2318, 0.8361, 0.4262], ["Al", 0.238, 0.9247, 0.6428], ["O", 0.9144, 0.0719, 0.6823], ["Al", 0.1698, 0.2464, 0.7936], ["Ga", 0.9187, 0.0242, 0.751], ["O", 0.6946, 0.5097, 0.5284], ["O", 0.7048, 0.77, 0.6289], ["O", 0.0055, 0.2358, 0.4907], ["O", 0.706, 0.1522, 0.4278], ["O", 0.5823, 0.6008, 0.4488], ["O", 0.9221, 0.5707, 0.2695], ["Ga", 0.9951, 0.9271, 0.5507], ["O", 0.5129, 0.4234, 0.9141], ["O", 0.8095, 0.7795, 0.5321], ["O", 0.2648, 0.0268, 0.5888], ["Al", 0.597, 0.3686, 0.5862], ["Ga", 0.5155, 0.4436, 0.4934], ["O", 0.5867, 0.6251, 0.7308], ["Ga", 0.4313, 0.81, 0.2964], ["O", 0.2278, 0.5505, 0.5765], ["O", 0.4004, 0.8428, 0.3619], ["Ga", 0.9562, 0.4932, 0.4233], ["O", 0.3675, 0.5834, 0.3721], ["O", 0.6285, 0.0842, 0.776], ["O", 0.8883, 0.854, 0.7108], ["O", 0.0811, 0.6181, 0.3657], ["Al", 0.0679, 0.8155, 0.4439], ["O", 0.9218, 0.2557, 0.5889], ["Ga", 0.6455, 0.229, 0.4833], ["O", 0.2981, 0.6424, 0.2753], ["Al", 0.6762, 0.0295, 0.2647], ["O", 0.2444, 0.7371, 0.8554], ["O", 0.5128, 0.1515, 0.365], ["Ga", 0.2555, 0.681, 0.3969], ["Ga", 0.3352, 0.9733, 0.3765], ["Al", 0.7006, 0.654, 0.5788], ["Al", 0.4287, 0.5731, 0.7709], ["O", 0.0826, 0.3941, 0.6771], ["O", 0.772, 0.1445, 0.315], ["O", 0.5533, 0.3216, 0.4521], ["O", 0.1855, 0.2958, 0.603], ["O", 0.3313, 0.9571, 0.7805], ["O", 0.3114, 0.8253, 0.5471], ["O", 0.1641, 0.2889, 0.3999], ["Ga", 0.2862, 0.9738, 0.5248], ["O", 0.94, 0.6406, 0.4548], ["O", 0.5851, 0.8716, 0.6976], ["O", 0.4942, 0.9874, 0.2639], ["O", 0.8183, 0.5905, 0.7869], ["Al", 0.703, 0.7451, 0.2936], ["O", 0.2137, 0.0302, 0.2293], ["Ga", 0.261, 0.4935, 0.3138], ["O", 0.2335, 0.0382, 0.6909], ["O", 0.0097, 0.9099, 0.4046], ["O", 0.2915, 0.1184, 0.4034], ["O", 0.8389, 0.3883, 0.4792], ["O", 0.3144, 0.3723, 0.2854], ["O", 0.5365, 0.6028, 0.5501], ["Ga", 0.2913, 0.212, 0.583], ["Al", 0.0823, 0.4048, 0.7459], ["O", 0.8971, 0.814, 0.2816], ["Ga", 0.1644, 0.6766, 0.5775], ["Al", 0.8601, 0.539, 0.5112], ["O", 0.9195, 0.0229, 0.5873], ["Ga", 0.8331, 0.1097, 0.4578], ["O", 0.1329, 0.5791, 0.7621], ["O", 0.7369, 0.184, 0.6705], ["O", 0.5439, 0.2361, 0.7309], ["O", 0.1013, 0.8813, 0.5052], ["O", 0.4911, 0.7713, 0.5001], ["Al", 0.4939, 0.4048, 0.2925], ["O", 0.5252, 0.2645, 0.8348], ["O", 0.3805, 0.5712, 0.6605], ["Al", 0.0335, 0.1929, 0.558], ["O", 0.4466, 0.3158, 0.5446], ["Ga", 0.515, 0.9338, 0.5292], ["Al", 0.4241, 0.1616, 0.6819], ["Ga", 0.5561, 0.7005, 0.6721], ["Ga", 0.9765, 0.493, 0.3174], ["O", 0.1385, 0.1204, 0.5345], ["O", 0.8395, 0.3933, 0.3672], ["O", 0.7626, 0.9171, 0.7881], ["O", 0.9762, 0.8372, 0.6156], ["Al", 0.2504, 0.7516, 0.791], ["Al", 0.5287, 0.5843, 0.3862], ["Ga", 0.1243, 0.1105, 0.3885], ["O", 0.1002, 0.065, 0.7741], ["O", 0.9726, 0.5975, 0.5654], ["Ga", 0.3712, 0.5932, 0.5307], ["O", 0.4235, 0.7365, 0.7796], ["O", 0.4637, 0.0558, 0.4979], ["Ga", 0.1678, 0.9528, 0.7542], ["O", 0.4955, 0.5239, 0.8242], ["Al", 0.9695, 0.585, 0.7519], ["Ga", 0.6002, 0.9008, 0.7683], ["O", 0.7642, 0.9115, 0.4554], ["Ga", 0.3769, 0.0745, 0.2643], ["O", 0.6109, 0.993, 0.592], ["O", 0.2631, 0.2633, 0.8455], ["O", 0.3178, 0.4417, 0.4891], ["O", 0.5008, 0.4183, 0.3618], ["O", 0.009, 0.231, 0.7718], ["O", 0.8123, 0.1021, 0.2233], ["O", 0.6054, 0.5755, 0.2751], ["Al", 0.1574, 0.3673, 0.4554], ["O", 0.09, 0.7683, 0.7672], ["O", 0.6688, 0.2689, 0.5616], ["O", 0.262, 0.4199, 0.7616], ["O", 0.8926, 0.3915, 0.7479], ["O", 0.4213, 0.0038, 0.6621], ["O", 0.4547, 0.2776, 0.6336], ["Ga", 0.7211, 0.2459, 0.7346], ["Al", 0.4632, 0.2636, 0.396], ["O", 0.2431, 0.9617, 0.3169], ["O", 0.6916, 0.737, 0.3612], ["Ga", 0.8302, 0.8855, 0.3968], ["O", 0.7144, 0.0865, 0.5124], ["Ga", 0.9267, 0.2294, 0.657], ["Al", 0.4388, 0.3505, 0.8568], ["O", 0.1451, 0.74, 0.6394], ["O", 0.0612, 0.3785, 0.3122], ["O", 0.138, 0.5192, 0.4428], ["O", 0.9045, 0.0817, 0.3889], ["Ga", 0.9612, 0.1896, 0.3299], ["Ga", 0.6991, 0.2056, 0.3651], ["O", 0.4967, 0.26, 0.2713], ["Ga", 0.6555, 0.7552, 0.4936], ["Ga", 0.7778, 0.6743, 0.732], ["O", 0.8854, 0.6043, 0.6967], ["Al", 0.8806, 0.9166, 0.646], ["Ga", 0.4861, 0.1255, 0.7938], ["O", 0.7198, 0.534, 0.6184], ["H", 0.9022, 0.7272, 0.2758], ["H", 0.812, 0.0595, 0.1921], ["H", 0.849, 0.5032, 0.248], ["H", 0.2386, 0.2751, 0.2879], ["H", 0.738, 0.505, 0.7989], ["H", 0.5747, 0.3921, 0.9255], ["H", 0.5713, 0.598, 0.8428], ["H", 0.1864, 0.7645, 0.8726]]}, "structure_after_r2scan": {"lattice_angstrom": [[11.0, 0.0, 0.0], [-5.5, 9.526, 0.0], [0.0, 0.0, 26.797]], "sites_fractional": [["Mo", 0.1353, 0.6137, 0.0815], ["S", 0.8007, 0.2799, 0.0234], ["S", 0.8022, 0.2813, 0.1403], ["Mo", 0.3006, 0.9462, 0.0811], ["S", 0.9678, 0.6118, 0.0227], ["S", 0.9683, 0.615, 0.1391], ["Mo", 0.1363, 0.1133, 0.0805], ["S", 0.7991, 0.7801, 0.0225], ["S", 0.8021, 0.7805, 0.1394], ["Mo", 0.3016, 0.4469, 0.0815], ["S", 0.9682, 0.1141, 0.0229], ["S", 0.9709, 0.114, 0.1383], ["Mo", 0.4677, 0.7801, 0.0821], ["S", 0.1352, 0.4472, 0.0232], ["S", 0.1351, 0.4473, 0.1399], ["Mo", 0.4678, 0.2807, 0.0818], ["S", 0.1354, 0.9467, 0.0218], ["S", 0.1314, 0.9435, 0.1377], ["Mo", 0.6342, 0.6138, 0.0815], ["S", 0.303, 0.2815, 0.0228], ["S", 0.3007, 0.2797, 0.1397], ["Mo", 0.8012, 0.9469, 0.0813], ["S", 0.4678, 0.6142, 0.0233], ["S", 0.4678, 0.6131, 0.1403], ["Mo", 0.6346, 0.1142, 0.0822], ["S", 0.3021, 0.7799, 0.0232], ["S", 0.3006, 0.7804, 0.1401], ["Mo", 0.8012, 0.4466, 0.0817], ["S", 0.4687, 0.1144, 0.0235], ["S", 0.4659, 0.1129, 0.1401], ["Mo", 0.967, 0.7797, 0.0798], ["S", 0.635, 0.4471, 0.0238], ["S", 0.6348, 0.4476, 0.14], ["Mo", 0.9684, 0.2812, 0.0814], ["S", 0.6339, 0.9474, 0.0238], ["S", 0.6352, 0.9474, 0.1403], ["Al", 0.2348, 0.4685, 0.6288], ["Al", 0.7515, 0.1787, 0.5664], ["O", 0.078, 0.1138, 0.3105], ["O", 0.6201, 0.8508, 0.2772], ["Ga", 0.1001, 0.9771, 0.2775], ["Ga", 0.934, 0.6638, 0.6262], ["Ga", 0.5915, 0.0141, 0.6536], ["O", 0.2336, 0.8466, 0.4209], ["Al", 0.249, 0.9392, 0.639], ["O", 0.9224, 0.0855, 0.6777], ["Al", 0.1792, 0.2594, 0.7892], ["Ga", 0.9278, 0.0376, 0.7462], ["O", 0.7009, 0.523, 0.5234], ["O", 0.7105, 0.7835, 0.6246], ["O", 0.0111, 0.2467, 0.4854], ["O", 0.7093, 0.1652, 0.424], ["O", 0.5886, 0.6139, 0.4438], ["O", 0.9331, 0.5829, 0.266], ["Ga", 0.0012, 0.9404, 0.5459], ["O", 0.5041, 0.4323, 0.9145], ["O", 0.8154, 0.7946, 0.5266], ["O", 0.272, 0.0395, 0.5847], ["Al", 0.6047, 0.3828, 0.5815], ["Ga", 0.5206, 0.4571, 0.489], ["O", 0.5946, 0.6371, 0.7277], ["Ga", 0.4246, 0.8074, 0.2914], ["O", 0.2349, 0.5645, 0.5723], ["O", 0.4023, 0.8506, 0.3566], ["Ga", 0.9626, 0.5056, 0.4183], ["O", 0.3722, 0.5917, 0.3675], ["O", 0.6377, 0.0986, 0.7728], ["O", 0.8946, 0.8661, 0.706], ["O", 0.0879, 0.6206, 0.361], ["Al", 0.0715, 0.8298, 0.4391], ["O", 0.9288, 0.2691, 0.5845], ["Ga", 0.6493, 0.2432, 0.4787], ["O", 0.2885, 0.6376, 0.2734], ["Al", 0.6714, 0.0275, 0.2629], ["O", 0.2538, 0.7491, 0.8501], ["O", 0.5111, 0.16, 0.3621], ["Ga", 0.2611, 0.6911, 0.3928], ["Ga", 0.3358, 0.9819, 0.3711], ["Al", 0.7076, 0.6698, 0.5739], ["Al", 0.4385, 0.5864, 0.7688], ["O", 0.0914, 0.4075, 0.6728], ["O", 0.7543, 0.1475, 0.3121], ["O", 0.5517, 0.3308, 0.4475], ["O", 0.1929, 0.3093, 0.5985], ["O", 0.3414, 0.9731, 0.7774], ["O", 0.3189, 0.8388, 0.5426], ["O", 0.1784, 0.308, 0.3959], ["Ga", 0.2921, 0.9861, 0.5205], ["O", 0.9468, 0.6535, 0.45], ["O", 0.5939, 0.8853, 0.6938], ["O", 0.4918, 0.9871, 0.2574], ["O", 0.8325, 0.6084, 0.7827], ["Al", 0.7064, 0.7519, 0.2881], ["O", 0.2254, 0.0607, 0.2273], ["Ga", 0.2561, 0.488, 0.3122], ["O", 0.2435, 0.0535, 0.6867], ["O", 0.0112, 0.9214, 0.3999], ["O", 0.2867, 0.1266, 0.3955], ["O", 0.8429, 0.4012, 0.4743], ["O", 0.3222, 0.3803, 0.2805], ["O", 0.5437, 0.6183, 0.5453], ["Ga", 0.2986, 0.2249, 0.5788], ["Al", 0.0927, 0.4184, 0.7417], ["O", 0.902, 0.8225, 0.2766], ["Ga", 0.1706, 0.69, 0.5726], ["Al", 0.8665, 0.5525, 0.5061], ["O", 0.9258, 0.0364, 0.5828], ["Ga", 0.8375, 0.1227, 0.4523], ["O", 0.1423, 0.5916, 0.7583], ["O", 0.7451, 0.1977, 0.6669], ["O", 0.5525, 0.2507, 0.7279], ["O", 0.1075, 0.8937, 0.5007], ["O", 0.4971, 0.7851, 0.4948], ["Al", 0.5023, 0.4135, 0.2878], ["O", 0.5343, 0.279, 0.8331], ["O", 0.3896, 0.5843, 0.6554], ["Al", 0.0401, 0.206, 0.5534], ["O", 0.4536, 0.3307, 0.5408], ["Ga", 0.5233, 0.9478, 0.5244], ["Al", 0.4338, 0.1767, 0.6784], ["Ga", 0.564, 0.7131, 0.6688], ["Ga", 0.9823, 0.4969, 0.3123], ["O", 0.1454, 0.1335, 0.5303], ["O", 0.8434, 0.4057, 0.3626], ["O", 0.7721, 0.9326, 0.7837], ["O", 0.9794, 0.8487, 0.6104], ["Al", 0.26, 0.7654, 0.7861], ["Al", 0.5344, 0.595, 0.3812], ["Ga", 0.1208, 0.1266, 0.3814], ["O", 0.1087, 0.0779, 0.7696], ["O", 0.9791, 0.6108, 0.5605], ["Ga", 0.3783, 0.6083, 0.5262], ["O", 0.4329, 0.75, 0.7756], ["O", 0.4699, 0.069, 0.4937], ["Ga", 0.1788, 0.9677, 0.7502], ["O", 0.5031, 0.5378, 0.8229], ["Al", 0.9797, 0.5981, 0.7469], ["Ga", 0.6088, 0.9147, 0.7643], ["O", 0.7686, 0.9257, 0.4488], ["Ga", 0.385, 0.0845, 0.2602], ["O", 0.6175, 0.007, 0.5877], ["O", 0.2707, 0.2742, 0.8413], ["O", 0.3245, 0.455, 0.4856], ["O", 0.5055, 0.4286, 0.357], ["O", 0.0186, 0.2447, 0.7674], ["O", 0.8488, 0.0937, 0.2425], ["O", 0.6125, 0.5829, 0.2698], ["Al", 0.1651, 0.3813, 0.4513], ["O", 0.1029, 0.7825, 0.76], ["O", 0.6757, 0.2821, 0.5565], ["O", 0.2724, 0.4335, 0.7578], ["O", 0.9015, 0.4048, 0.7436], ["O", 0.431, 0.0181, 0.6587], ["O", 0.4652, 0.2909, 0.6295], ["Ga", 0.7296, 0.2595, 0.731], ["Al", 0.4587, 0.2716, 0.3916], ["O", 0.2461, 0.9619, 0.31], ["O", 0.6958, 0.7469, 0.3556], ["Ga", 0.834, 0.899, 0.3902], ["O", 0.7219, 0.0969, 0.5082], ["Ga", 0.9345, 0.2435, 0.6527], ["Al", 0.445, 0.3623, 0.8557], ["O", 0.1529, 0.7548, 0.6345], ["O", 0.0562, 0.3742, 0.3054], ["O", 0.1451, 0.5334, 0.4401], ["O", 0.9096, 0.0938, 0.379], ["Ga", 0.944, 0.1776, 0.3114], ["Ga", 0.6991, 0.2205, 0.3619], ["O", 0.5073, 0.2688, 0.2676], ["Ga", 0.6617, 0.7699, 0.4878], ["Ga", 0.7864, 0.6869, 0.7279], ["O", 0.8927, 0.6162, 0.692], ["Al", 0.8863, 0.9295, 0.6414], ["Ga", 0.4963, 0.1417, 0.7912], ["O", 0.7272, 0.549, 0.6133], ["H", 0.9064, 0.735, 0.2719], ["H", 0.8821, 0.0884, 0.2094], ["H", 0.9128, 0.5434, 0.2329], ["H", 0.25, 0.2843, 0.2735], ["H", 0.7548, 0.5298, 0.7992], ["H", 0.5668, 0.4086, 0.9309], ["H", 0.5614, 0.6105, 0.8463], ["H", 0.2115, 0.79, 0.87]]}, "definitions": "The barrier for holes is the channel's valence edge less the insulator's, and that for electrons is the insulator's conduction edge less the channel's. By our own rule, the glass's valence edge passes over one filled level for every 20 anions, which in oxides usually puts it 0.2 to 0.7 eV under the highest, and with nitrogen can put it further. Its conduction edge passes over up to as many empty levels that are spread over fewer than ten atoms.", "run_times": ["r²SCAN and HSE06 on the channel in our DFT code, 2 runs (3 to 12 atoms): 8 to 30 s each on 16 vCPUs (AMD EPYC, Intel Xeon).", "melt, quench and vibrations of the glass with PET-MAD, 6 runs (125 atoms): 1,431 to 3,516 s each on 4 vCPUs (AMD EPYC, Intel Xeon).", "r²SCAN relaxation of the glass in our DFT code, 6 runs (125 atoms): 185 to 654 s each on 16 vCPUs (AMD EPYC, Intel Xeon).", "levels of the glass in our DFT code, once with HSE06 and twice with dielectric-dependent PBE0, 6 runs (125 atoms): 289 to 630 s each on 16 vCPUs (AMD EPYC, Intel Xeon).", "melt and quench of the film with PET-MAD, 16 runs (147 atoms): 2,215 to 3,009 s each on 4 vCPUs (AMD EPYC).", "relaxation of the sheet on the film with PET-MAD and D3, 16 runs (183 atoms): 546 to 911 s each on 4 vCPUs (AMD EPYC).", "r²SCAN+rVV10 relaxation of the stack in our DFT code, 16 runs (183 atoms): 69 to 355 s each on 16 vCPUs (AMD EPYC, Intel Xeon)."]}